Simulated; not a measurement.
{"formula": "Ca2InSi", "space_group": "Amm2", "property": "orbital make-up of the electronic states", "method": {"name": "r²SCAN, with Löwdin's projections of the states", "program": "our DFT code", "known_error": "In our tests on 61 crystals, our DFT code and VASP agreed within 0.05 eV on a centre and 1 point on a share nine times in ten, but another choice of orbitals often changes a share by 10 to 60% of itself, and typically moves a centre by 0.1 eV, or by 0.3 for an early metal's d and 0.7 for a metal's p."}, "notes": ["Our DFT code projects the states on free atoms' orbitals, made orthogonal by Löwdin's method, and our own script averages over energy, so counts and shares are approximate.", "A shell's centre is the mean energy of the middle 80% of its filled states, over all its element's atoms, and its marks are the means around their 10% and 90% points. Its count includes its share of the bonds, so a formally empty shell has one too.", "Energies are from the Fermi level, and states are counted down to −17 eV. A shell may have gaps between its marks, so its centre is a mean and needn't be a level. Weight in a distant band can pull a mark far out, and the centre too.", "Densities of states are of both spins, and are converged to about 5%, except beside narrow peaks and in dips. Those at the Fermi level are averaged over about 0.1 eV, so beside a steep edge they take in its tail.", "The rest of the states lies in shells that aren't named, such as most elements' outer s, or in no orbital, as between the atoms. Most metals' empty p shells aren't projected on, so their neighbours' counts and shares take in part of that weight.", "The empty d shell of Ca is projected on for the shares, and not for the counts.", "The d shell of Ca is wide enough to take in part of the neighbours' states, so its weight at the Fermi level can be too high.", "These states are calculated without spin–orbit coupling, which would split In 5p."], "values": {"filled_shells": {"In 5s": {"electrons_per_atom": 1.4, "centre_eV": -5.51, "lower_mark_eV": -8.4, "upper_mark_eV": -2.2}, "In 5p": {"electrons_per_atom": 2.9, "centre_eV": -1.88, "lower_mark_eV": -6.0, "upper_mark_eV": -0.5}, "Si 3p": {"electrons_per_atom": 3.7, "centre_eV": -1.77, "lower_mark_eV": -4.4, "upper_mark_eV": -0.6}}, "states_at_the_fermi_level_per_eV_per_atom": 0.24, "mean_states_per_eV_per_atom_in_ranges_from_the_fermi_level": {"−1.5 to 0 eV": 0.64, "−0.3 to 0 eV": 0.3, "0 to 0.3 eV": 0.21, "0 to 1.5 eV": 0.44}, "shares_at_the_fermi_level_percent": {"Ca 3d": 42, "In 5p": 33, "Si 3p": 18, "In 5s": 1, "the rest": 5}, "states_at_the_fermi_level_per_eV_per_atom_of_its_element": {"Ca 3d": 0.2, "In 5s": 0.012, "In 5p": 0.32, "Si 3p": 0.18}}, "structure": {"cell": {"a": 4.282, "b": 4.54, "c": 11.304}, "sites": [["Ca", "2a", 0, 0, 0], ["Ca", "2b", 0.5, 0, 0.2812], ["In", "2a", 0, 0, 0.7078], ["Si", "2b", 0.5, 0, 0.5617]], "relaxed_in": "r²SCAN", "starting_structure": "a calculated one from the Open Quantum Materials Database"}, "ground_state": {"method": "r²SCAN", "program": "our DFT code", "energy_above_hull_meV_per_atom": 43, "magnetic_order": "none"}, "notes_on_the_results": {"notes": ["Within 1.5 eV of the Fermi level the density of states, per eV and atom and averaged over about 0.1 eV, is highest (1.16) at −0.95 eV. It stays above half of that from −1.43 to −0.58 eV. Within 1.5 eV of the Fermi level it is lowest (0.21) at +0.15 eV."]}, "run_times": {"this_property": ["Our DFT code, r²SCAN single point with density of states, 2 runs (4 atoms, 648 k-points, 3,840-point k-mesh for the density of states): 34 to 51 s each on 16 vCPUs (Intel Xeon).", "Of these, the runs added for the analysis of the shells (methods run: r²SCAN) used 9.1 vCPU-minutes.", "Of these, the runs added for the analysis of the Fermi level (methods run: r²SCAN) used 14 vCPU-minutes.", "A calculation may also rest on runs that weren't added for it."]}}